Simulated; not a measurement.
{"formula": "MgCo2Ga", "space_group": "P4/mmm", "property": "electric field gradients and quadrupole couplings", "method": {"name": "r²SCAN", "program": "dft", "known_error": "In our tests on 74 crystals, none a known magnet or with a U, 83 quadrupole couplings lay typically 10% from the measured ones, but small ones can be far off, and in four salts with nearly degenerate d orbitals Fe's Mössbauer splittings were mostly 1.6 to 3 times too large."}, "notes": ["The gradients are for atoms at rest. Vzz is the tensor's principal value of largest size. A coupling is the size of eQVzz/h, for the isotope's tabulated quadrupole moment Q (Stone, IAEA, INDC(NDS)-0833, 2021).", "The gradients are those of the magnetic state, whose order, uneven filling of the orbitals or slight distortion can give a site a gradient or an asymmetry that the structure's symmetry forbids. Where it makes a site's atoms differ, the largest is given. An NQR line leaves out the hyperfine field of that order, which would split it.", "The remaining notes are on the crystal's structure and ground state.", "r²SCAN puts the magnetic metals Cr, Fe and Co too low in energy beside many of their compounds, so one that has been made can seem unstable, most of all where that element is among its competing phases.", "r²SCAN can give a metal moments that are too large, or that the real one lacks, and can choose the wrong order."], "caution": "Some of these results are doubtful; see the notes after them.", "values": {"sites": {"Mg": {"Vzz_1e21_V_per_m2": -0.92, "asymmetry": 0.0, "isotope": "25Mg", "quadrupole_coupling_size_MHz": 4.45, "highest_NQR_line_MHz": 1.33}, "Co": {"Vzz_1e21_V_per_m2": 1.46, "asymmetry": 0.38, "isotope": "59Co", "quadrupole_coupling_size_MHz": 14.8, "highest_NQR_line_MHz": 3.13}, "Ga": {"Vzz_1e21_V_per_m2": 2.75, "asymmetry": 0.0, "Vzz_axis": "along c", "isotope": "69Ga", "quadrupole_coupling_size_MHz": 11.4, "highest_NQR_line_MHz": 5.69}}}, "structure": {"cell": {"a": 4.076, "c": 3.089}, "sites": [["Mg", "1a", 0, 0, 0], ["Co", "2e", 0, 0.5, 0.5], ["Ga", "1c", 0.5, 0.5, 0]], "relaxed_in": "r²SCAN", "starting_structure": "a calculated one from the Alexandria database"}, "ground_state": {"method": "r²SCAN", "program": "dft", "energy_above_hull_meV_per_atom": 165, "magnetic_order": "antiferromagnetic", "kind_of_order_is_decided_in_this_method": false}, "notes_on_the_results": {"notes": ["By Löwdin's projections, Ga's p orbital along the axis of Vzz holds 0.85 electrons, and the two across it 1.04 each on average. These counts move charge from anions to cations, so they compare only between sites with like neighbours, and to about 0.03 electron. In our tests an imbalance of under 0.2 electron followed the gradient poorly.", "At Mg and Co, a coarser mesh of k-points may change the gradient by up to a quarter, or by 0.04 × 10²¹ V/m² where it is small.", "The remaining notes are on the crystal's structure and ground state.", "Another structure of this formula, one built by analogy with a form of MgNi₂Ga, in space group Fm-3m, lies 13 meV per atom below the crystal.", "The magnetic order is undecided, since a last start reached a state below the one that is given, and no other orders were tried there.", "Relaxed from the opposed order's symmetrised structure and larger moments, the crystal reaches a state with parallel spins that lies 13.5 meV per Co below the state that is given."]}, "run_times": {"this_property": ["r²SCAN single point with electric field gradients, 2 runs (4 atoms, spin-polarised): 62 s (7,200 k-points) and 4.2 min (19,200 k-points) on 16 vCPUs (Intel Xeon).", "r²SCAN single point (4 atoms, 3,840 k-points, spin-polarised): 44 s on 16 vCPUs (Intel Xeon).", "Together these used 96 vCPU-minutes."]}}